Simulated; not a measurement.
{"formula": "KLiU2S5", "space_group": "I4/mcm", "property": "orbital make-up of the electronic states", "method": {"name": "r²SCAN, with Löwdin's projections of the states", "program": "our DFT code", "known_error": "In our tests on 61 crystals, our DFT code and VASP agreed within 0.05 eV on a centre and 1 point on a share nine times in ten, but another choice of orbitals often changes a share by 10 to 60% of itself, and typically moves a centre by 0.1 eV, or by 0.3 for an early metal's d and 0.7 for a metal's p."}, "notes": ["Our DFT code projects the states on free atoms' orbitals, made orthogonal by Löwdin's method, and our own script averages over energy, so counts and shares are approximate.", "A shell's centre is the mean energy of the middle 80% of its filled states, over all its element's atoms, and its marks are the means around their 10% and 90% points. Its count includes its share of the bonds, so a formally empty shell has one too.", "Energies are from the valence-band top, and states are counted down to −12 eV, or −17 for K 3p, U 6d and S 3p. A shell may have gaps between its marks, so its centre is a mean and needn't be a level. Weight in a distant band can pull a mark far out, and the centre too.", "In reality the 5f states of U are much changed by spin–orbit coupling and by correlation, which are left out, so their figures are only a rough guide.", "The shares of the highest filled and the lowest empty state are means over any states that are degenerate with them. Those within 0.3 eV can differ, since a flatter band nearby can outweigh that state.", "The rest of the states lies in shells that aren't named, such as most elements' outer s, or in no orbital, as between the atoms. Most metals' empty p shells aren't projected on, so their neighbours' counts and shares take in part of that weight.", "The d shell of U is wide enough to take in part of the neighbours' states, so its weight in the filled states can be too high.", "The remaining notes are on the crystal's structure and ground state.", "A partly filled 5f shell has several states in r²SCAN, and a calculation can end in one that is up to 0.1 eV per atom above the lowest, with another gap and another ranking of the magnetic orders.", "The ground state's moments on uranium are the spins alone, without the orbital moments that spin–orbit coupling brings. The real moments on uranium, and their order, may be quite different, or they may vanish.", "r²SCAN puts the filled 5f levels of uranium too high and the empty ones too low, so the real gap may be much wider than r²SCAN's.", "With spin–orbit coupling a gap in r²SCAN is usually too narrow, so it needn't be nearer the real one than the gap without.", "r²SCAN can choose the wrong magnetic order, or give one to a crystal that really has none."], "caution": "The crystal's structure or ground state is in some doubt; see the notes after the results.", "structure": {"cell": {"a": 7.666, "c": 13.924}, "sites": [["K", "4a", 0, 0, 0.25], ["Li", "4b", 0, 0.5, 0.25], ["U", "8h", 0.1638, 0.6638, 0], ["S", "4c", 0, 0, 0], ["S", "16l", 0.1444, 0.6444, 0.3775]], "relaxed_in": "r²SCAN", "starting_structure": "a calculated one from the Alexandria database"}, "values": {"filled_shells": {"K 3p": {"electrons_per_atom": 6.0, "centre_eV": -13.76, "lower_mark_eV": -13.8, "upper_mark_eV": -13.6}, "U 6d": {"electrons_per_atom": 2.3, "centre_eV": null, "lower_mark_eV": null, "upper_mark_eV": -1.8}, "U 5f": {"electrons_per_atom": 2.8, "centre_eV": -0.83, "lower_mark_eV": -2.8, "upper_mark_eV": -0.2}, "S 3p": {"electrons_per_atom": 4.6, "centre_eV": -2.73, "lower_mark_eV": -4.3, "upper_mark_eV": -1.2}}, "shares_within_0.3_eV_of_the_valence_band_top_percent": {"U 5f": 84, "S 3p": 11, "U 6d": 3, "the rest": 1}, "shares_within_0.3_eV_of_the_conduction_band_bottom_percent": {"U 5f": 86, "S 3p": 8, "U 6d": 4, "the rest": 2}, "shares_of_the_highest_filled_state_percent": {"U 5f": 79, "S 3p": 19, "U 6d": 1, "the rest": 1}, "shares_of_the_lowest_empty_state_percent": {"U 5f": 88, "U 6d": 6, "S 3p": 3, "the rest": 3}}, "ground_state": {"method": "r²SCAN", "program": "our DFT code", "energy_above_hull_meV_per_atom": 6, "magnetic_order": "antiferromagnetic"}, "notes_on_the_results": {"notes": ["Part of U 6d lies far down, among the s bands, which pull its lower mark down to −12.4 eV, and can pull its centre too, which comes out at −4.88 eV, so neither is given as a value.", "The highest energy at which K 3p holds most of the states is −13.70 eV, and the next band begins 0.05 eV above that.", "The remaining notes are on the crystal's structure and ground state.", "The ground state's band edges weren't searched for again with spin–orbit coupling, so its gap with that may be too wide."]}, "run_times": {"this_property": ["Our DFT code, r²SCAN single point with density of states (36 atoms, 48 k-points, 245-point k-mesh for the density of states, spin-polarised): 4.3 min on 16 vCPUs (Intel Xeon)."]}}